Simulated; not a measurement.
{"formula": "Rb5Li6B11O22", "space_group": "C2", "property": "an insulator's band gap by Slater's half-occupation idea, a semilocal stand-in for GW", "method": {"name": "the DFT-1/2 method, starting from the crystal as relaxed in r²SCAN", "program": "VASP 6.6.1; Quantum ESPRESSO 7.5 for the free atoms' tabulated potentials", "run_in": "PBEsol-1/2", "in_general": "Ferreira, Marques and Teles's method (2008) adds to PBEsol the change in an atom's potential on losing half an electron, cut off to give the widest gap. It is self-consistent, without spin–orbit coupling. Against Tran and Blaha's measured gaps (2017), ours average 0.3 eV too wide for 32 semiconductors (at worst 1.0), and too narrow for five wide-gap oxides (0.5), seven wide-gap halides (1.0), and copper(I) oxide and halides (0.9). Quantum ESPRESSO's atomic code gives that change in the potential, and VASP the levels. Our own scripts trim the change, add it to the PAW data, choose the shells and radii, and find the band edges.", "caveats": ["Its base functional and its rule for d shells were kept here partly because the alternatives overshot measured gaps further, and this crystal may have been among those compared."]}, "structure": {"cell": {"a": 11.636, "b": 7.111, "c": 13.756, "beta": 106.98}, "sites": [["Rb", "2a", 0, 0, 0], ["Rb", "4c", 0.1795, 0.145, 0.7873], ["Rb", "4c", 0.2019, 0.3383, 0.4112], ["Li", "4c", 0.0805, 0.5249, 0.5946], ["Li", "4c", 0.2084, 0.3115, 0.046], ["Li", "4c", 0.2254, 0.6758, 0.7678], ["B", "2b", 0, 0.1488, 0.5], ["B", "4c", 0.0053, 0.8547, 0.4093], ["B", "4c", 0.0127, 0.7161, 0.7654], ["B", "4c", 0.0485, 0.4173, 0.164], ["B", "4c", 0.1457, 0.5602, 0.9257], ["B", "4c", 0.1572, 0.9091, 0.3162], ["O", "2b", 0, 0.3376, 0.5], ["O", "2b", 0, 0.7477, 0.5], ["O", "4c", 0.0462, 0.0453, 0.5892], ["O", "4c", 0.0517, 0.5333, 0.2454], ["O", "4c", 0.0629, 0.4119, 0.9144], ["O", "4c", 0.0633, 0.75, 0.6813], ["O", "4c", 0.07, 0.8637, 0.2253], ["O", "4c", 0.1181, 0.7105, 0.8587], ["O", "4c", 0.1305, 0.8771, 0.4067], ["O", "4c", 0.1408, 0.3125, 0.1587], ["O", "4c", 0.2362, 0.4805, 0.6831], ["O", "4c", 0.2504, 0.0558, 0.0012]], "relaxed_in": "r²SCAN", "starting_structure": "a measured one from the Crystallography Open Database"}, "values": {"band_gap_in_PBEsol-1/2_in_eV": 7.73, "excess_of_the_least_direct_gap_over_the_band_gap_in_PBEsol-1/2_in_eV": 0.08}, "notes_on_the_results": {"notes": ["Band gap in PBEsol-1/2, by VASP, on the structure that r²SCAN gave: 7.73 eV, indirect, from a point near k = (0, 0.67, 0) to Γ. The least direct gap is 7.81 eV, at Γ. Here k is in the reciprocal axes of the conventional cell.", "In plain PBEsol, the valence top's projection on the atoms' orbitals is 98% O p. Half an electron was taken from O 2p.", "The radius was scanned on a coarser k-mesh, where plain PBEsol gives a gap of 4.40 eV. With O 2p's potential cut off at 1.45, 1.70 and 1.98 Å, the gap is 7.58, 7.64 and 6.67 eV, so 1.58 Å was taken, at the peak of a curve through those.", "With the correction, the projection is 97% O p at the valence top, and 59% Rb s and 25% O s at the conduction bottom. Only 40% of the bottom projects on the atoms' orbitals, so much of it lies outside their spheres, which those shares don't show.", "Band gap in r²SCAN itself, by our DFT code in the ground state: 4.99 eV, indirect, from a point near k = (0, 0.67, 0) to Γ."]}, "run_times": {"this_calculation": ["VASP, PBEsol-1/2 ground state and band-edge search, with the coarser runs that choose the correction (44 atoms, 24 k-points): 45 min on 16 vCPUs (Intel Xeon)."]}}